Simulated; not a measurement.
{"material": "amorphous Ga₀.₈Zr₀.₂O₁.₆ on SiGe₃", "family": "amorphous insulators on silicon, germanium and other cubic channels", "design": {"channel": "SiGe3", "host": "Ga", "guest": "Zr", "share": 0.2, "nitrogen": 0}, "what": "one cell of amorphous Ga₀.₈Zr₀.₂O₁.₆", "formula": "Ga36Zr9O72", "method": "Quenched from the melt with the learned potential PET-MAD, which also gave the vibrations, and relaxed with its cell in r²SCAN (our DFT code). The gap with vibrations is from one snapshot, so its difference from the gap at rest is noisy. A gap is at Γ. It passes over one filled level for every 20 anions, and up to as many empty ones that are spread over fewer than ten atoms. The optical permittivity is from r²SCAN in VASP.", "check_against_measurements": {"summary": "This method failed its check, against internal photoemission from one group on 12 channels and photoemission from seven groups on silicon. Between channels, a change in the insulator's conduction edge over the channel's valence edge was 0.68 eV off (root mean square), where 0.5 was allowed and predicting no change gives 0.70. A change of insulator was 0.69 eV off for electrons, against 0.64, and 0.87 for holes, against 0.92. Without silica, both were about twice as far off as predicting no change. Against internal photoemission, the conduction edges of insulators other than silica lay 0.5 eV too low on silicon, on average, and 0.5 eV too high on germanium. Barriers for holes were 0.7 eV too high on average, and Al₂O₃'s and HfO₂'s on silicon 0.9 to 2.3 eV too high. Nine of the alloy channels weren't compared, SiGe among them. The channel's gap, which the barrier for electrons subtracts, is unchecked, as are the density, the permittivity and the bonds.", "properties": {}}, "caveats": ["By our own rule, a cell is partly crystallised if its cations' strongest Bragg peak is over half a perfect crystal's. Glassy ones have 0.15 to 0.4 of it, and some lie between.", "The hybrid's gaps of these glasses can miss those of real films by about 2 eV either way. Silica's is 9.9 eV against a measured 8.9 (Afanas'ev and Stesmans, 2000)."], "quench_ps": 14.7, "partly_crystallised": false, "density_g_cm3": 4.744, "optical_permittivity_zz": 3.469, "gap_ev": {"r2scan": 3.253, "hse06": 4.396, "dielectric_dependent_pbe0": 5.521, "dielectric_dependent_pbe0_with_vibrations": 5.267}, "cations": {"Ga": {"anions_around": 4.472, "median_bond_angstrom": 1.876}, "Zr": {"anions_around": 6.333, "median_bond_angstrom": 2.149}}, "largest_force_left_ev_angstrom": 0.032, "structure_from_learned_potential": {"lattice_angstrom": [[11.593, 0.0, 0.0], [0.0, 11.593, 0.0], [0.0, 0.0, 11.593]], "sites_fractional": [["O", 0.1411, 0.0657, 0.4068], ["O", 0.309, 0.1409, 0.5568], ["O", 0.106, 0.173, 0.6909], ["O", 0.4724, 0.9513, 0.2847], ["O", 0.9836, 0.4145, 0.2489], ["O", 0.9118, 0.0177, 0.4459], ["O", 0.7087, 0.6015, 0.6072], ["Ga", 0.037, 0.6368, 0.4567], ["O", 0.3985, 0.345, 0.1378], ["O", 0.3302, 0.3903, 0.4333], ["O", 0.3478, 0.104, 0.0965], ["O", 0.6055, 0.7388, 0.233], ["O", 0.5118, 0.5255, 0.5012], ["O", 0.601, 0.1633, 0.9566], ["Ga", 0.0016, 0.6348, 0.7524], ["O", 0.5498, 0.5689, 0.083], ["Ga", 0.438, 0.4934, 0.368], ["Ga", 0.4574, 0.0953, 0.921], ["O", 0.8121, 0.862, 0.628], ["Zr", 0.8774, 0.1159, 0.2977], ["O", 0.4452, 0.952, 0.9882], ["Ga", 0.9741, 0.8345, 0.6061], ["Zr", 0.0349, 0.1324, 0.5294], ["Ga", 0.2512, 0.5047, 0.7802], ["Ga", 0.9792, 0.3694, 0.4021], ["O", 0.5752, 0.1802, 0.2118], ["Ga", 0.6839, 0.1752, 0.0938], ["O", 0.6928, 0.3413, 0.0754], ["O", 0.4403, 0.074, 0.7573], ["Ga", 0.9133, 0.7676, 0.9742], ["Ga", 0.0029, 0.5797, 0.1765], ["Ga", 0.0686, 0.3413, 0.1222], ["O", 0.7004, 0.4935, 0.8937], ["O", 0.8105, 0.306, 0.8515], ["Zr", 0.8685, 0.471, 0.8918], ["Zr", 0.0485, 0.027, 0.8062], ["Ga", 0.958, 0.8288, 0.3199], ["O", 0.3054, 0.6375, 0.7088], ["O", 0.6303, 0.2769, 0.74], ["O", 0.3848, 0.7851, 0.109], ["Ga", 0.7923, 0.2713, 0.6989], ["O", 0.9312, 0.3873, 0.0392], ["Ga", 0.6909, 0.7556, 0.5998], ["O", 0.9578, 0.9143, 0.9283], ["O", 0.3789, 0.599, 0.2767], ["Ga", 0.6326, 0.2779, 0.3345], ["O", 0.3793, 0.1688, 0.3484], ["O", 0.2507, 0.958, 0.2511], ["O", 0.7591, 0.3858, 0.5925], ["Ga", 0.5508, 0.5503, 0.9175], ["Ga", 0.4702, 0.6723, 0.1784], ["Ga", 0.5386, 0.1717, 0.6674], ["Ga", 0.1645, 0.6065, 0.9909], ["O", 0.495, 0.6972, 0.893], ["O", 0.3528, 0.2244, 0.894], ["O", 0.101, 0.3125, 0.4881], ["O", 0.24, 0.7405, 0.9306], ["Ga", 0.4162, 0.2013, 0.2003], ["O", 0.077, 0.7896, 0.7372], ["O", 0.5711, 0.2692, 0.479], ["Ga", 0.3911, 0.8051, 0.9463], ["Ga", 0.38, 0.9415, 0.1508], ["O", 0.1105, 0.559, 0.84], ["O", 0.0189, 0.6773, 0.2977], ["O", 0.7795, 0.2806, 0.2707], ["O", 0.9767, 0.9632, 0.2352], ["Ga", 0.6493, 0.3201, 0.9005], ["Ga", 0.2145, 0.1324, 0.9974], ["O", 0.3739, 0.915, 0.5319], ["O", 0.6519, 0.8554, 0.4778], ["O", 0.2354, 0.379, 0.6884], ["O", 0.1104, 0.0365, 0.0687], ["O", 0.5617, 0.4149, 0.285], ["Zr", 0.3159, 0.014, 0.4113], ["O", 0.9275, 0.4759, 0.728], ["Ga", 0.8272, 0.3982, 0.1668], ["O", 0.0191, 0.9848, 0.6386], ["Ga", 0.4621, 0.9298, 0.6613], ["O", 0.516, 0.5304, 0.7497], ["O", 0.1626, 0.5704, 0.5177], ["Zr", 0.2756, 0.1974, 0.7205], ["O", 0.1317, 0.5018, 0.1119], ["O", 0.5931, 0.0384, 0.6052], ["O", 0.0281, 0.6849, 0.0519], ["Zr", 0.7604, 0.01, 0.5394], ["O", 0.8885, 0.6544, 0.8627], ["Ga", 0.2048, 0.4237, 0.5308], ["O", 0.9155, 0.2273, 0.4311], ["O", 0.7798, 0.784, 0.0495], ["Ga", 0.8481, 0.5237, 0.5939], ["O", 0.7155, 0.0492, 0.3603], ["Ga", 0.4586, 0.6823, 0.7361], ["O", 0.9707, 0.1357, 0.9034], ["O", 0.8024, 0.8071, 0.2948], ["O", 0.3642, 0.8484, 0.7741], ["O", 0.8294, 0.5609, 0.1687], ["O", 0.2142, 0.0622, 0.8497], ["O", 0.4358, 0.2943, 0.6443], ["Ga", 0.1167, 0.0461, 0.2328], ["Ga", 0.7531, 0.7026, 0.1766], ["Ga", 0.3381, 0.3565, 0.9888], ["Ga", 0.4039, 0.2588, 0.4835], ["O", 0.8348, 0.1367, 0.6355], ["Ga", 0.5464, 0.4153, 0.1229], ["O", 0.5095, 0.3923, 0.9508], ["O", 0.0303, 0.8062, 0.461], ["Zr", 0.5863, 0.4407, 0.6181], ["O", 0.1862, 0.2856, 0.0292], ["O", 0.8156, 0.091, 0.117], ["O", 0.5537, 0.792, 0.6725], ["Zr", 0.6349, 0.8929, 0.3188], ["Ga", 0.9478, 0.0417, 0.032], ["O", 0.03, 0.1918, 0.214], ["O", 0.9258, 0.5081, 0.4553], ["Ga", 0.2278, 0.766, 0.7712], ["O", 0.9453, 0.6668, 0.6066], ["O", 0.3011, 0.4988, 0.9316]]}, "structure_after_r2scan": {"lattice_angstrom": [[11.581, -0.013, 0.238], [-0.013, 11.271, 0.147], [0.238, 0.147, 12.028]], "sites_fractional": [["O", 0.1418, 0.0639, 0.4388], ["O", 0.3246, 0.1407, 0.5634], ["O", 0.1141, 0.1589, 0.6801], ["O", 0.4638, 0.9459, 0.2846], ["O", 0.9834, 0.4171, 0.2506], ["O", 0.9052, 0.0179, 0.4424], ["O", 0.7148, 0.6071, 0.6011], ["Ga", 0.052, 0.641, 0.4459], ["O", 0.396, 0.3381, 0.134], ["O", 0.3354, 0.3903, 0.4426], ["O", 0.3194, 0.0969, 0.1179], ["O", 0.6019, 0.7409, 0.2336], ["O", 0.5292, 0.5219, 0.4946], ["O", 0.6087, 0.1595, 0.9544], ["Ga", 0.0058, 0.6547, 0.7661], ["O", 0.549, 0.5683, 0.0832], ["Ga", 0.4493, 0.4902, 0.3728], ["Ga", 0.4687, 0.0944, 0.9104], ["O", 0.7926, 0.8685, 0.6066], ["Zr", 0.8871, 0.1194, 0.2945], ["O", 0.4384, 0.9602, 0.9918], ["Ga", 0.9504, 0.8405, 0.5883], ["Zr", 0.0232, 0.1355, 0.5339], ["Ga", 0.2455, 0.5006, 0.7848], ["Ga", 0.9808, 0.3802, 0.4022], ["O", 0.5704, 0.1646, 0.2012], ["Ga", 0.6857, 0.1702, 0.0883], ["O", 0.6916, 0.3402, 0.0745], ["O", 0.4415, 0.0789, 0.7574], ["Ga", 0.9078, 0.7643, 0.9812], ["Ga", 0.004, 0.5786, 0.1792], ["Ga", 0.0733, 0.3406, 0.1237], ["O", 0.7064, 0.4921, 0.8942], ["O", 0.8122, 0.2993, 0.8511], ["Zr", 0.8774, 0.4647, 0.8902], ["Zr", 0.0522, 0.0089, 0.7965], ["Ga", 0.955, 0.8269, 0.3154], ["O", 0.3052, 0.6394, 0.7197], ["O", 0.6316, 0.2765, 0.7439], ["O", 0.3827, 0.7834, 0.1123], ["Ga", 0.7942, 0.2701, 0.7037], ["O", 0.9349, 0.3849, 0.0423], ["Ga", 0.6759, 0.759, 0.582], ["O", 0.9515, 0.9113, 0.9267], ["O", 0.385, 0.5956, 0.2847], ["Ga", 0.6308, 0.2525, 0.3244], ["O", 0.3776, 0.1671, 0.3518], ["O", 0.236, 0.9491, 0.2662], ["O", 0.7677, 0.3916, 0.6022], ["Ga", 0.5585, 0.5527, 0.9209], ["Ga", 0.4709, 0.6708, 0.1804], ["Ga", 0.5411, 0.1767, 0.6662], ["Ga", 0.1641, 0.6042, 0.9921], ["O", 0.499, 0.7008, 0.8948], ["O", 0.3551, 0.2161, 0.9027], ["O", 0.0929, 0.3214, 0.4967], ["O", 0.2454, 0.741, 0.9404], ["Ga", 0.4083, 0.1925, 0.2036], ["O", 0.0868, 0.8066, 0.7631], ["O", 0.5786, 0.2484, 0.469], ["Ga", 0.3946, 0.8085, 0.9543], ["Ga", 0.3672, 0.9368, 0.1634], ["O", 0.1059, 0.5599, 0.8483], ["O", 0.0293, 0.6792, 0.2918], ["O", 0.7794, 0.2742, 0.2609], ["O", 0.9814, 0.9665, 0.239], ["Ga", 0.6508, 0.3205, 0.899], ["Ga", 0.2195, 0.1295, 0.9861], ["O", 0.3627, 0.9123, 0.5406], ["O", 0.6371, 0.8614, 0.4646], ["O", 0.2331, 0.3783, 0.6898], ["O", 0.1029, 0.0353, 0.0539], ["O", 0.5566, 0.3975, 0.2811], ["Zr", 0.3046, 0.0113, 0.4208], ["O", 0.9335, 0.479, 0.7321], ["Ga", 0.824, 0.3971, 0.1621], ["O", 0.0019, 0.9788, 0.6392], ["Ga", 0.4552, 0.9323, 0.6583], ["O", 0.5261, 0.5336, 0.752], ["O", 0.1727, 0.5785, 0.5127], ["Zr", 0.2764, 0.1935, 0.7174], ["O", 0.1371, 0.501, 0.1143], ["O", 0.5861, 0.0373, 0.6053], ["O", 0.0245, 0.6823, 0.0531], ["Zr", 0.7467, 0.0231, 0.5251], ["O", 0.8869, 0.6534, 0.8725], ["Ga", 0.2066, 0.4252, 0.5349], ["O", 0.9177, 0.2324, 0.4197], ["O", 0.774, 0.7877, 0.0559], ["Ga", 0.8591, 0.5334, 0.6038], ["O", 0.7125, 0.0615, 0.3525], ["Ga", 0.4586, 0.6836, 0.7458], ["O", 0.9727, 0.1302, 0.8812], ["O", 0.8, 0.8083, 0.2925], ["O", 0.3707, 0.8528, 0.7831], ["O", 0.8284, 0.5608, 0.1765], ["O", 0.2137, 0.0609, 0.8429], ["O", 0.4483, 0.3059, 0.6368], ["Ga", 0.123, 0.0422, 0.2062], ["Ga", 0.7508, 0.7036, 0.1817], ["Ga", 0.3406, 0.3538, 0.9901], ["Ga", 0.4151, 0.2561, 0.4831], ["O", 0.829, 0.1421, 0.6223], ["Ga", 0.5442, 0.41, 0.1247], ["O", 0.5103, 0.3925, 0.9519], ["O", 0.0178, 0.8041, 0.454], ["Zr", 0.5933, 0.4472, 0.6208], ["O", 0.1847, 0.2848, 0.0227], ["O", 0.8241, 0.0954, 0.1116], ["O", 0.5459, 0.7916, 0.6645], ["Zr", 0.6288, 0.8996, 0.3109], ["Ga", 0.9434, 0.0475, 0.0127], ["O", 0.0462, 0.1927, 0.2145], ["O", 0.9342, 0.522, 0.4633], ["Ga", 0.234, 0.7709, 0.7874], ["O", 0.9522, 0.6801, 0.6273], ["O", 0.2983, 0.4953, 0.9273]]}, "run_times": ["r²SCAN and HSE06 on the channel's crystal in our DFT code (8 atoms): 227 s on 16 vCPUs (AMD EPYC).", "melt, quench and vibrations of the glass with PET-MAD, 6 runs (117 atoms): 2,547 to 2,969 s each on 4 vCPUs (AMD EPYC).", "r²SCAN relaxation of the glass in our DFT code, 6 runs (117 atoms): 190 to 483 s each on 16 vCPUs (AMD EPYC, Intel Xeon).", "levels of the glass in our DFT code, once with HSE06 and twice with dielectric-dependent PBE0, 6 runs (117 atoms): 322 to 690 s each on 16 vCPUs (AMD EPYC, Intel Xeon).", "melt and quench of the insulator on the channel with PET-MAD, 10 runs (247 atoms): 619 to 1,587 s each on 16 vCPUs (AMD EPYC, Intel Xeon).", "r²SCAN relaxation of the stack in our DFT code, 10 runs (247 atoms): 268 to 1,060 s each on 16 vCPUs (Intel Xeon)."]}